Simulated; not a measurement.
{"formula": "CaSnSe2F", "space_group": "P4/nmm", "property": "optical response and colour of a metal", "method": {"name": "r²SCAN+rVV10", "program": "dft", "known_error": "In our tests on 21 metals, its reflectance near 633 nm missed the measured one by 4 percentage points in the median, but by 19 to 28 in copper, TiN and AuAl₂, and in an earlier test by 38 in VN."}, "notes": ["The spectrum is that of independent particles, without local fields or spin–orbit coupling. The free electrons' damping isn't calculated, but taken as 0.1 eV. The transitions between bands are smeared by 0.1 eV, and their lifetimes, which would smooth peaks and dips, are left out.", "A reflectance is a flat surface's at normal incidence, and the colour is that of its mirror reflection in daylight. They and ε are means over polarisations. The film is free-standing and has that mean ε, and the sunlight is AM1.5G. The sphere is far smaller than the wavelength, and a value for a range is a mean over photon energy. The dip is the lowest clear local minimum from 390 to 750 nm, and its place is only rough.", "Local fields would change ε most for light polarised perpendicular to its layers.", "The lowest plasmon is taken as the first energy at which ε₁ rises through zero with an ε₂ under 2, or under 5 if that zero is sharp. The strongest peak of energy loss can lie far higher."], "structure": {"origin_choice": 2, "cell": {"a": 3.875, "c": 14.801}, "sites": [["Ca", "2c", 0.25, 0.25, 0.0891], ["Sn", "2c", 0.25, 0.25, 0.6499], ["Se", "2c", 0.25, 0.25, 0.3962], ["Se", "2c", 0.25, 0.25, 0.8206], ["F", "2a", 0.75, 0.25, 0]], "relaxed_in": "r²SCAN+rVV10", "starting_structure": "a calculated one from the Alexandria database"}, "values": {"unscreened_plasma_energy_of_free_electrons_eV": 4.15, "least_unscreened_plasma_energy_over_polarisations_eV": 0.13, "polarisation_of_plasmon_and_onset": "across c", "lowest_plasmon_eV": 3.55, "interband_onset_eV": 1.43, "width_of_clear_window_above_plasmon_eV": 0.0, "reflectance_percent": {"450 nm": 27, "550 nm": 15, "633 nm": 16, "650 nm": 17}, "permittivity_at_633_nm": {"ε1": 3.1, "ε2": 2.2}, "dip_in_reflectance": {"wavelength_nm": 570, "reflectance_percent": 15}, "interband_ε2": {"0.5 eV": 0.0, "0.75 eV": 0.08, "1 eV": 0.24, "1.25 eV": 0.36, "1.5 eV": 1.5, "2 eV": 1.9, "3 eV": 6.6, "5 eV": 7.3}, "colour_CIELAB": {"L*": 47, "a*": 8, "b*": -19, "C*": 20}, "sunlight_absorbed_by_an_opaque_piece_percent": 60, "daylight_through_a_10_nm_film_percent": 80, "width_of_hyperbolic_range_eV": 1.23, "absorption_of_a_small_sphere_in_water_um2_per_um3": {"400 to 700 nm": 9.3, "700 to 1350 nm": 19}, "mean_interband_ε2_from_800_to_2500_nm": 0.38}, "ground_state": {"method": "r²SCAN+rVV10", "program": "dft", "energy_above_hull_meV_per_atom": 37, "magnetic_order": "none"}, "notes_on_the_results": {"notes": ["The free electrons' plasma energy is 4.15 eV (5.1 across c and 0.1 along c). The plasmon is given for light polarised across c, where the crystal conducts best. That polarisation's ε₁ first rises through zero at 1.76 eV, but with an ε₂ of 2.3 that is too damped to count as a plasmon. With such a loss a zero counts only if its width is under a fifth of its energy, and this one's width is 0.49 eV. The lowest zero that is sharp, or has little loss, is the plasmon at 3.55 eV. By axis, the lowest plasmons are: 3.55 eV (a zero at 1.76 eV is too damped) across c and none under 8 eV along c.", "Up to 8 eV, the mean ε₂ of the transitions between bands has local peaks of 2.0 at 1.9 eV, 7.4 at 3.2 eV and 8.9 at 5.8 eV. For light polarised across c, the ε₂ of the transitions between bands first reaches 1 at 1.43 eV. It is over 1 at the plasmon, so no clear window, in which it would stay under 1, opens there.", "At 633 nm, depending on the polarisation, it reflects 14% across c and 20% along c, a contrast of 6 points.", "Between 0.5 and 5 eV, a small sphere of it in water absorbs with its most prominent peak at 1.44 eV, where its cross-section for each volume is 54 μm² per μm³ and ε is −3.6 + 1.9i for the polarisation that absorbs most. The sphere's plasmon needs ε₁ near −3.5 and a small ε₂.", "From 0.3 eV, the lowest energy that is looked at, to 1.53 eV the crystal is hyperbolic: ε₁ is negative for one polarisation and positive for another, and in both larger in size than ε₂. The loss matters least at 0.91 eV, where ε is −23 + 3.6i across c and 7.1 + 0.10i along c. Its upper end is set by the negative ε₁, and just beyond it ε is −2.2 + 2.3i across c."]}, "run_times": {"this_property": ["r²SCAN+rVV10 single point with independent-particle optics (10 atoms, 256 k-points, 128-point k-mesh for the optics, 137 bands, k·p interpolation between the k-points): 69 s on 4 vCPUs (AMD EPYC)."]}}